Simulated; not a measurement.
{"formula": "Ba3PtAg2", "space_group": "P2/m", "property": "electric field gradients and quadrupole couplings", "method": {"name": "r²SCAN", "program": "dft", "known_error": "These runs use's own PAW data, which differ from the ground state's."}, "notes": ["The gradients are for atoms at rest. Vzz is the tensor's principal value of largest size. A coupling is the size of eQVzz/h, for the isotope's tabulated quadrupole moment Q (Stone, IAEA, INDC(NDS)-0833, 2021). A site's number counts its element's sites in the structure's order.", "Spin–orbit coupling is left out, which can move the gradients at and beside Pt. In our tests it moved some heavy elements' by next to nothing, and Bi's in Bi₂Se₃ by over half.", "We haven't compared a gradient at Pt with measurement, so the known error doesn't cover it."], "caution": "Some of these results are doubtful; see the notes after them.", "structure": {"cell": {"a": 5.924, "b": 4.353, "c": 8.796, "beta": 107.9}, "sites": [["Ba", "1a", 0, 0, 0], ["Ba", "2n", 0.3733, 0.5, 0.7164], ["Pt", "1d", 0.5, 0, 0], ["Ag", "2m", 0.1575, 0, 0.4038]], "relaxed_in": "r²SCAN", "starting_structure": "a calculated one from the Alexandria database"}, "values": {"sites": {"Ba1": {"Vzz_1e21_V_per_m2": 14.1, "asymmetry": 0.41, "isotope": "137Ba", "quadrupole_coupling_size_MHz": 80.5, "highest_NQR_line_MHz": 41.4}, "Ba2": {"Vzz_1e21_V_per_m2": 4.43, "asymmetry": 0.45, "isotope": "137Ba", "quadrupole_coupling_size_MHz": 25.3, "highest_NQR_line_MHz": 13.1}, "Pt": {"Vzz_1e21_V_per_m2": -7.75, "asymmetry": 0.84, "Vzz_axis": "along b"}, "Ag": {"Vzz_1e21_V_per_m2": -6.48, "asymmetry": 0.54}}}, "ground_state": {"method": "r²SCAN", "program": "dft", "energy_above_hull_meV_per_atom": 107, "magnetic_order": "none"}, "notes_on_the_results": {"notes": ["By Löwdin's projections in the DFT code, Pt's d orbitals hold 9.20 electrons, and dxy + dx²−y² − (dxz + dyz)/2 − dz² is −0.03, with z along the axis of Vzz. These counts move charge from anions to cations, so they compare only between sites with like neighbours, and to about 0.03 electron. A positive imbalance makes Vzz more positive, but uneven p orbitals, which aren't counted, often outweigh it.", "The gradient at Pt is what is left of large parts that cancel.", "At Ba1, Ba2 and Ag, a coarser mesh of k-points may change the gradient by up to a quarter, or by 0.04 × 10²¹ V/m² where it is small.", "Where the asymmetry is near 1, Vzz's sign and axis say little."]}, "run_times": {"this_property": ["r²SCAN single point with electric field gradients (6 atoms, 1,820 k-points): 28 s on 16 vCPUs (Intel Xeon).", "r²SCAN single point with electric field gradients on a coarser k-mesh as a check (6 atoms, 864 k-points): 66 s on 4 vCPUs (Intel Xeon).", "r²SCAN single point (6 atoms, 384 k-points): 54 s on 4 vCPUs (Intel Xeon).", "Together these used 15 vCPU-minutes."]}}